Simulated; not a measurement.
{"formula": "Ni2Ru2Ir5", "space_group": "P-1", "property": "electric field gradients and quadrupole couplings", "method": {"name": "r²SCAN", "program": "our DFT code", "known_error": "These runs use's own PAW data, which differ from the ground state's."}, "notes": ["The gradients are for atoms at rest. Vzz is the tensor's principal value of largest size. A coupling is the size of eQVzz/h, for the isotope's tabulated quadrupole moment Q (Stone, IAEA, INDC(NDS)-0833, 2021). A site's number counts its element's sites in the structure's order.", "Spin–orbit coupling is left out, which can move the gradients at and beside Ir. In our tests it moved some heavy elements' by next to nothing, and Bi's in Bi₂Se₃ by over half."], "caution": "Some of these results are doubtful; see the notes after them.", "values": {"sites": {"Ni": {"Vzz_1e21_V_per_m2": -2.17, "asymmetry": 0.45, "isotope": "61Ni", "quadrupole_coupling_size_MHz": 8.49, "highest_NQR_line_MHz": 4.39}, "Ru": {"Vzz_1e21_V_per_m2": 2.44, "asymmetry": 0.13, "isotope": "101Ru", "quadrupole_coupling_size_MHz": 27.1, "highest_NQR_line_MHz": 8.11}, "Ir1": {"Vzz_1e21_V_per_m2": -6.15, "asymmetry": 0.31, "Vzz_axis": "at 34° to its shortest bond (to Ru)", "isotope": "191Ir", "quadrupole_coupling_size_MHz": 121, "highest_NQR_line_MHz": 61.7}, "Ir2": {"Vzz_1e21_V_per_m2": -7.71, "asymmetry": 0.28, "Vzz_axis": "at 77° to its shortest bond (to Ni)", "isotope": "191Ir", "quadrupole_coupling_size_MHz": 152, "highest_NQR_line_MHz": 77.1}, "Ir3": {"Vzz_1e21_V_per_m2": -7.87, "asymmetry": 0.19, "Vzz_axis": "at 81° to its shortest bond (to Ir)", "isotope": "191Ir", "quadrupole_coupling_size_MHz": 155, "highest_NQR_line_MHz": 78.1}}}, "structure": {"cell": {"a": 4.589, "b": 4.589, "c": 7.047, "alpha": 71.39, "beta": 71.72, "gamma": 60.13}, "sites": [["Ni", "2i", 0.2236, 0.5563, 0.3315], ["Ru", "2i", 0.3338, 0.3334, 0.0036], ["Ir", "1a", 0, 0, 0], ["Ir", "2i", 0.1065, 0.7761, 0.6689], ["Ir", "2i", 0.4395, 0.1155, 0.667]], "relaxed_in": "r²SCAN", "starting_structure": "a calculated one from the Alexandria database"}, "ground_state": {"method": "r²SCAN", "program": "our DFT code", "energy_above_hull_meV_per_atom": 56, "magnetic_order": "none"}, "notes_on_the_results": {"notes": ["By Löwdin's projections in our DFT code, Ir1's d orbitals hold 7.84 electrons, and dxy + dx²−y² − (dxz + dyz)/2 − dz² is 0.00, with z along the axis of Vzz; Ir2's d orbitals hold 7.86 electrons, and dxy + dx²−y² − (dxz + dyz)/2 − dz² is −0.03, with z along the axis of Vzz; Ir3's d orbitals hold 7.87 electrons, and dxy + dx²−y² − (dxz + dyz)/2 − dz² is −0.03, with z along the axis of Vzz. These counts move charge from anions to cations, so they compare only between sites with like neighbours, and to about 0.03 electron. A positive imbalance makes Vzz more positive, but uneven p orbitals, which aren't counted, often outweigh it.", "The gradient at Ir1, Ir2 and Ir3 is less sure than the known error says.", "The gradient at Ni is less sure than the known error says. In our repeats of gradients over 0.3 × 10²¹ V/m² that passed our other checks, our DFT code's and VASP's sizes differed by over a quarter at 17 of 48 sites of Ni, against 4% of the sites of most other elements.", "At Ni and Ru, a coarser mesh of k-points may change the gradient by up to a quarter, or by 0.04 × 10²¹ V/m² where it is small."]}, "run_times": {"this_property": ["Our DFT code, r²SCAN single point with electric field gradients (9 atoms, 3,420 k-points): 3.0 min on 16 vCPUs (Intel Xeon).", "Our DFT code, r²SCAN single point with electric field gradients on a coarser k-mesh as a check (9 atoms, 1,568 k-points): 37 s on 16 vCPUs (Intel Xeon).", "Our DFT code, r²SCAN single point (9 atoms, 792 k-points): 49 s on 16 vCPUs (Intel Xeon).", "Together these used 72 vCPU-minutes."]}}